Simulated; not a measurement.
{"material": "amorphous ZrO₂", "defect": "Pt in place of Zr", "method": "These results are calculated by density functional theory, in the hybrid HSE06 unless a key names another functional. The film is modelled by 6 periodic cells, with no surface, which were chosen from 12 for a low energy and a wide gap. First the learned potential PET-MAD-S 1.6 quenched them from the melt at about 70 K/ps, with springs to keep hot anions from pairing. r²SCAN then aged each by keeping whichever of over 100 local disturbances lowered it, and r²SCAN+rVV10 relaxed it to zero stress. Plain r²SCAN then relaxed its atoms once more. Each site is a random Zr atom of a cell. The film only relaxes about the defect, and isn't melted or annealed with it, so an impurity that was there during growth may be bonded otherwise. Our plane-wave PAW DFT code relaxed each charge at fixed volume and spin, first in r²SCAN (500 eV) from distorted starts and from the neighbouring charges' structures, and then in HSE06 (450 eV) from the best of those, at Γ. Spin–orbit coupling and zero-point motion are left out. Charged cells have Kumagai and Oba's correction, and vertical levels that of Gake et al., both in our own code, with the film's dielectric constants from perturbation theory in r²SCAN, at Γ in one to three of its cells.", "known_error": "In our tests, mostly on vacancies, H and main-group guests in oxides and nitrides, a site's thermodynamic level in HSE06 moved by 0.05 eV in VASP at the same structures (root mean square), by 0.2 in a cell four times as large, and by 0.2 with 60% more starts, which moved a mean of six sites by 0.1. Most hardly moved, and a few by 1 eV or more. Those starts moved HSE06's vertical levels by 0.4 eV, and formation energies in both HSE06 and r²SCAN by 0.2, apart from two sites in Si₃N₄. Where we compared them, HSE06's gaps of such cells lay from about 1.5 eV under measured ones (SiO₂ and AlN) to about 1 over (Nb₂O₅), so whether a level near an edge is in a real film's gap isn't settled.", "check_against_measurements": "In HSE06, eleven vertical levels in amorphous oxides were 0.9 eV from measured absorption, photoemission and detrapping energies (root mean square), which misses our bar of 0.6, though an absorption also has the attraction that these leave out. The error in a change was 1.2 eV, against 2.1 for predicting none. HSE06's thermodynamic levels in two silicate glasses failed against redox potentials in melts: under 80% of pairs were in order, and changes were worse than predicting none. A melt compensates each charge and these cells don't, and the errors follow the defect's charge, by about 1 eV for each unit.", "definitions": "A level is the Fermi level at which two relaxed charges are equal in energy, whatever barrier lies between them. A vertical level keeps the atoms of its first charge, and has no attraction between electron and hole. Each method's edges are its own highest filled and lowest empty levels of the same cell with nothing added. They can be tail states, and they and the film's own traps can lie on the miscoordinated atoms that a fast quench leaves. U is the level at which a charge gains an electron less that at which it loses one. It is given only at sites where every carrier is on or beside the defect, and the spin on the Pt changes in both steps with no bond between anions made or broken, so its mean needn't be the difference of the mean levels. A carrier counts as spread if under about half of it lies in a sphere of 15 atoms' volume. So small a cell can't hold a shallow, hydrogen-like state. A state with no unpaired electron is spin-restricted. Each method has its own state of each charge, which is the lowest that it found, except that one with a spread carrier has to be 0.7 eV lower to count, and one with a carrier trapped elsewhere 0.5 eV. Charges that weren't tried can be lower, as the film itself can trap further carriers. A bond is any contact within 0.45 Å of the covalent radii's sum that no third atom bridges at over 80°. Formation energies have the Fermi level at the method's own valence edge, and exchange atoms with fcc Pt and ω-Zr. They leave out what the glass itself gained, where undoing the defect shows a gain. If the Pt held all the change, its formal valence would be the charge plus 4. An atom's spin or share is that in its Voronoi cell.", "charges_tried": ["+1", "0", "−1", "−2", "−3", "−4"], "site": "5 of 6", "place_angstrom": [4.32, 9.78, 4.24], "bonds_of_the_Zr_that_was_there_in_r2scan": "O at 2.02, O at 2.06, O at 2.07, O at 2.10, O at 2.15, O at 2.17 Å", "the_host_cells_atoms_by_number_of_bonds_in_r2scan": {"O": {"2": 2, "3": 42, "4": 27, "5": 1}, "Zr": {"5": 1, "6": 13, "7": 16, "8": 6}}, "structure_before_relaxing_made_from_the_r2scan_host": {"lattice_angstrom": [[11.204, 0.225, 0.148], [0.222, 10.818, -0.21], [0.147, -0.21, 11.094]], "positions_angstrom": {"O1": [10.89, 10.2, 6.5], "O2": [0.36, 4.47, 8.98], "O3": [2.7, 1.7, 4.26], "O4": [1.97, 10.28, 7.81], "O5": [10.08, 2.82, 10.54], "O6": [5.48, 2.83, 4.78], "O7": [5.04, 0.45, 3.21], "O8": [6.17, 8.89, 4.09], "O9": [1.92, 9.09, 10.5], "O10": [4.14, 3.15, 9.76], "O11": [0.84, 1.11, 2.37], "O12": [7.77, 1.85, 2.73], "O13": [2.63, 1.55, 0.39], "O14": [1.19, 3.8, 0.32], "O15": [4.67, 7.08, 9.78], "O16": [3.24, 2.9, 6.46], "O17": [1.28, 7.68, 4.29], "O18": [2.52, 5.21, 7.84], "O19": [7.47, 0.06, 6.06], "O20": [2.7, 5.44, 1.47], "O21": [10.28, 1.81, 4.56], "O22": [6.87, 7.38, 0.7], "O23": [0.3, 4.13, 6.04], "O24": [10.19, 2.56, 7.76], "O25": [10.8, 9.93, 1.43], "O26": [4.38, 7.54, 1.71], "O27": [7.12, 6.85, 3.22], "O28": [11.03, 7.25, 10.78], "O29": [4.79, 0.23, 5.97], "O30": [9.69, 4.94, 4.52], "O31": [9.7, 10.87, 9.05], "O32": [9.7, 5.46, 0.85], "O33": [10.07, 2.91, 2.05], "O34": [9.14, 7.84, 1.9], "O35": [2.51, 10.11, 5.38], "O36": [2.15, 5.13, 4.26], "O37": [9.0, 8.88, 10.55], "O38": [9.23, 0.97, 0.76], "O39": [6.36, 2.26, 7.9], "O40": [8.51, 8.19, 6.68], "O41": [6.8, 10.05, 9.03], "O42": [8.43, 10.26, 3.4], "O43": [9.81, 7.74, 4.38], "O44": [4.18, 0.34, 8.48], "O45": [7.2, 5.64, 5.64], "O46": [0.42, 6.78, 6.59], "O47": [3.89, 7.79, 4.62], "O48": [4.35, 9.53, 10.66], "O49": [1.83, 1.82, 8.64], "O50": [10.95, 10.18, 3.94], "O51": [1.6, 7.66, 1.62], "O52": [2.91, 10.03, 2.82], "O53": [8.48, 4.42, 7.31], "O54": [7.82, 2.66, 5.45], "O55": [4.72, 5.53, 3.45], "O56": [4.66, 5.13, 5.95], "O57": [5.74, 7.42, 6.9], "O58": [7.32, 7.23, 9.29], "O59": [0.99, 1.46, 6.32], "O60": [2.79, 7.69, 7.61], "O61": [0.53, 0.34, 10.2], "O62": [7.14, 1.96, 10.75], "O63": [0.31, 8.46, 8.47], "O64": [6.81, 9.99, 0.74], "O65": [9.6, 6.25, 8.82], "O66": [7.54, 4.67, 2.09], "O67": [2.15, 6.25, 10.26], "O68": [5.98, 4.94, 8.21], "O69": [3.77, 3.03, 2.38], "O70": [11.19, 6.23, 2.79], "O71": [7.97, 4.44, 10.28], "O72": [5.27, 4.54, 0.44], "Zr73": [6.42, 3.89, 6.37], "Zr74": [3.07, 7.94, 0.08], "Zr75": [6.74, 1.24, 4.27], "Zr76": [5.82, 5.89, 1.76], "Zr77": [6.13, 8.51, 10.31], "Zr78": [9.62, 4.12, 9.04], "Zr79": [8.42, 3.24, 0.89], "Zr80": [3.2, 1.03, 2.34], "Zr81": [0.26, 2.06, 0.53], "Zr82": [7.96, 0.06, 10.62], "Zr83": [11.11, 0.8, 8.26], "Zr84": [11.08, 8.49, 2.81], "Zr85": [0.84, 6.49, 8.65], "Zr86": [8.92, 6.85, 10.73], "Zr87": [10.99, 9.47, 10.43], "Zr88": [6.07, 3.49, 9.68], "Zr89": [9.68, 0.8, 2.75], "Zr90": [4.27, 6.28, 7.85], "Zr91": [3.67, 3.69, 4.51], "Zr92": [6.09, 0.3, 7.6], "Zr93": [0.67, 5.75, 0.69], "Zr94": [7.34, 8.83, 2.36], "Zr95": [0.93, 0.61, 4.47], "Zr96": [1.55, 3.49, 7.53], "Zr97": [9.26, 9.5, 5.44], "Zr98": [7.84, 6.55, 7.5], "Zr99": [3.29, 3.73, 0.51], "Zr100": [2.96, 0.88, 6.88], "Zr101": [2.69, -0.08, 9.9], "Zr102": [9.7, 3.31, 5.79], "Zr103": [1.42, 8.63, 6.53], "Zr104": [9.01, 5.92, 2.86], "Zr105": [5.75, 6.85, 4.9], "Zr106": [2.85, 6.77, 3.14], "Zr107": [0.25, 5.83, 4.84], "Pt108": [4.32, 9.78, 4.24]}}, "gap_in_hse06_ev": 5.26, "gap_in_r2scan_ev": 4.09, "levels": [{"charges": "+1/0", "above_valence_edge_in_hse06_ev": 1.22, "below_conduction_edge_in_hse06_ev": 4.04, "above_valence_edge_in_r2scan_ev": 0.67}, {"charges": "0/−1", "above_valence_edge_in_hse06_ev": 2.18, "below_conduction_edge_in_hse06_ev": 3.08, "above_valence_edge_in_r2scan_ev": 1.43}, {"charges": "−1/−2", "above_valence_edge_in_hse06_ev": 2.08, "below_conduction_edge_in_hse06_ev": 3.18, "above_valence_edge_in_r2scan_ev": 1.45}, {"charges": "−2/−3", "above_valence_edge_in_hse06_ev": 4.68, "below_conduction_edge_in_hse06_ev": 0.58, "above_valence_edge_in_r2scan_ev": 3.55}, {"charges": "−3/−4", "above_valence_edge_in_hse06_ev": 3.23, "below_conduction_edge_in_hse06_ev": 2.03, "above_valence_edge_in_r2scan_ev": 2.38}, {"charges": "0/−2", "above_valence_edge_in_hse06_ev": 2.13, "below_conduction_edge_in_hse06_ev": 3.13, "above_valence_edge_in_r2scan_ev": 1.44}, {"charges": "−2/−4", "above_valence_edge_in_hse06_ev": 3.95, "below_conduction_edge_in_hse06_ev": 1.31, "above_valence_edge_in_r2scan_ev": 2.96}], "vertical_levels": [{"from_charge": "+1", "to_charge": "0", "above_valence_edge_in_hse06_ev": 2.13, "below_conduction_edge_in_hse06_ev": 3.13}, {"from_charge": "0", "to_charge": "+1", "above_valence_edge_in_hse06_ev": 0.38, "below_conduction_edge_in_hse06_ev": 4.88}, {"from_charge": "0", "to_charge": "−1", "above_valence_edge_in_hse06_ev": 4.58, "below_conduction_edge_in_hse06_ev": 0.68}, {"from_charge": "−1", "to_charge": "0", "above_valence_edge_in_hse06_ev": 0.64, "below_conduction_edge_in_hse06_ev": 4.62}, {"from_charge": "−1", "to_charge": "−2", "above_valence_edge_in_hse06_ev": 3.58, "below_conduction_edge_in_hse06_ev": 1.68}, {"from_charge": "−2", "to_charge": "−1", "above_valence_edge_in_hse06_ev": 1.04, "below_conduction_edge_in_hse06_ev": 4.22}, {"from_charge": "−3", "to_charge": "−2", "above_valence_edge_in_hse06_ev": 2.89, "below_conduction_edge_in_hse06_ev": 2.37}, {"from_charge": "−3", "to_charge": "−4", "above_valence_edge_in_hse06_ev": 5.56, "below_conduction_edge_in_hse06_ev": -0.3, "notes_on_hse06": ["Here it lies within the conduction band."]}, {"from_charge": "−4", "to_charge": "−3", "above_valence_edge_in_hse06_ev": 2.11, "below_conduction_edge_in_hse06_ev": 3.15}], "u_by_charge_in_hse06_ev": {"0": 0.96, "−1": -0.1, "−2": 2.6, "−3": -1.46}, "states_in_hse06": [{"charge": "+1", "unpaired_electrons": 1, "carriers": "on or beside the defect", "lowest_of_the_charges_tried_at_fermi_levels": "below 1.22 eV", "formation_energy_in_r2scan_ev": 9.83, "correction_included_in_hse06_ev": 0.1, "bonds_of_the_added_Pt": "O at 1.88, O at 1.90, O at 2.01, O at 2.02, O at 2.02, O at 2.08 Å", "atoms_with_most_spin": [{"atom": "O52", "spin": 0.42, "from_the_added_atom_angstrom": 1.9, "bonds": "Pt at 1.88, Zr at 2.28 Å"}, {"atom": "Pt108", "spin": 0.37}], "unpaired_electrons_tried_in_either_method": [1, 3, 5], "starts": {"HSE06": 3, "r²SCAN": 17}, "largest_force_ev_per_angstrom": 0.009, "relaxed_positions_of_atoms_that_moved_over_0.15_angstrom": {"O3": [2.52, 1.8, 4.28], "O7": [4.87, 0.53, 3.5], "O8": [5.97, 8.91, 3.88], "O10": [4.15, 3.05, 9.87], "O11": [0.89, 0.98, 2.46], "O26": [4.35, 7.43, 1.61], "O29": [4.74, -0.15, 6.11], "O35": [2.51, 10.2, 5.18], "O47": [3.83, 7.87, 4.76], "O52": [3.28, 9.62, 2.66], "Zr80": [3.08, 1.05, 2.48], "Zr95": [0.75, 0.69, 4.59]}}, {"charge": "0", "unpaired_electrons": 0, "carriers": "on or beside the defect", "lowest_of_the_charges_tried_at_fermi_levels": "above 1.22 eV and below 2.13 eV", "formation_energy_in_r2scan_ev": 10.5, "bonds_of_the_added_Pt": "O at 1.95, O at 1.99, O at 2.02, O at 2.03, O at 2.06, O at 2.08 Å", "other_minima": [{"uncorrected_energy_over_this_in_hse06_ev": 0.14, "unpaired_electrons": 0}, {"uncorrected_energy_over_this_in_hse06_ev": 0.83, "unpaired_electrons": 2}], "unpaired_electrons_tried_in_either_method": [0, 2, 4], "starts": {"HSE06": 3, "r²SCAN": 15}, "largest_force_ev_per_angstrom": 0.031, "relaxed_positions_of_atoms_that_moved_over_0.15_angstrom": {"O3": [2.51, 1.77, 4.26], "O7": [4.88, 0.55, 3.53], "O8": [5.97, 8.88, 3.82], "O10": [4.15, 2.99, 9.91], "O20": [2.62, 5.34, 1.58], "O26": [4.36, 7.38, 1.6], "O29": [4.78, -0.14, 6.14], "O35": [2.49, 10.19, 5.18], "O47": [3.82, 7.85, 4.75], "O52": [3.22, 9.7, 2.55], "Zr80": [3.06, 0.93, 2.47], "Zr95": [0.75, 0.68, 4.58]}}, {"charge": "−1", "unpaired_electrons": 1, "carriers": "on or beside the defect", "formation_energy_in_r2scan_ev": 11.93, "correction_included_in_hse06_ev": 0.06, "bonds_of_the_added_Pt": "O at 1.95, O at 2.01, O at 2.05, O at 2.05, O at 2.33 Å", "atoms_with_most_spin": [{"atom": "Pt108", "spin": 0.62}, {"atom": "O35", "spin": 0.17, "from_the_added_atom_angstrom": 2.3, "bonds": "Zr at 2.11, Zr at 2.17, Zr at 2.22, Pt at 2.33 Å"}], "other_minima": [{"uncorrected_energy_over_this_in_hse06_ev": 0.06, "unpaired_electrons": 1}], "unpaired_electrons_tried_in_either_method": [1, 3], "starts": {"HSE06": 2, "r²SCAN": 18}, "largest_force_ev_per_angstrom": 0.032, "relaxed_positions_of_atoms_that_moved_over_0.15_angstrom": {"O3": [2.58, 1.85, 4.18], "O10": [4.18, 3.0, 9.86], "O11": [0.65, 1.12, 2.37], "O12": [7.73, 1.76, 2.9], "O29": [4.99, 0.64, 6.04], "O52": [2.57, 10.17, 2.92], "Zr75": [6.66, 1.2, 4.45], "Pt108": [4.29, 9.57, 3.86]}}, {"charge": "−2", "unpaired_electrons": 0, "carriers": "on or beside the defect", "lowest_of_the_charges_tried_at_fermi_levels": "above 2.13 eV and below 3.95 eV", "formation_energy_in_r2scan_ev": 13.38, "correction_included_in_hse06_ev": 0.28, "bonds_of_the_added_Pt": "O at 1.99, O at 2.02, O at 2.04, O at 2.07 Å", "unpaired_electrons_tried_in_either_method": [0, 2], "starts": {"HSE06": 2, "r²SCAN": 15}, "largest_force_ev_per_angstrom": 0.01, "relaxed_positions_of_atoms_that_moved_over_0.15_angstrom": {"O7": [5.19, 0.48, 3.13], "O8": [6.3, 8.91, 4.23], "O10": [4.19, 2.92, 9.88], "O11": [0.6, 1.08, 2.37], "O12": [7.79, 1.83, 2.91], "O20": [2.59, 5.34, 1.52], "O26": [4.32, 7.38, 1.55], "O29": [4.96, 0.62, 6.03], "O47": [3.94, 7.84, 4.43], "O52": [2.69, 10.17, 2.87], "Zr75": [6.71, 1.22, 4.44], "Zr80": [3.37, 0.98, 2.43], "Pt108": [4.54, 9.57, 3.59]}}, {"charge": "−3", "unpaired_electrons": 1, "carriers": "on or beside the defect", "formation_energy_in_r2scan_ev": 16.93, "correction_included_in_hse06_ev": 0.63, "bonds_of_the_added_Pt": "O at 2.06, O at 2.08, O at 2.33, O at 2.35 Å", "atoms_with_most_spin": [{"atom": "Pt108", "spin": 0.62}, {"atom": "O7", "spin": 0.16, "from_the_added_atom_angstrom": 2.4, "bonds": "Zr at 1.99, Zr at 2.03, Pt at 2.35 Å"}, {"atom": "O47", "spin": 0.13, "from_the_added_atom_angstrom": 2.3, "bonds": "Zr at 2.01, Zr at 2.04, Pt at 2.33 Å"}], "other_minima": [{"uncorrected_energy_over_this_in_hse06_ev": 0.14, "unpaired_electrons": 1}], "unpaired_electrons_tried_in_either_method": [1, 3], "starts": {"HSE06": 2, "r²SCAN": 14}, "largest_force_ev_per_angstrom": 0.042, "relaxed_positions_of_atoms_that_moved_over_0.15_angstrom": {"O7": [5.32, 0.61, 3.06], "O8": [6.25, 8.88, 4.23], "O10": [4.19, 2.89, 9.91], "O11": [0.54, 1.09, 2.36], "O12": [7.84, 1.88, 2.9], "O20": [2.57, 5.32, 1.56], "O26": [4.31, 7.35, 1.55], "O29": [4.97, 0.61, 6.01], "O33": [10.04, 3.06, 2.05], "O47": [3.82, 7.6, 4.77], "O52": [2.6, 10.2, 2.81], "Zr80": [3.46, 0.95, 2.45], "Zr100": [3.03, 0.79, 6.77], "Pt108": [4.41, 9.48, 3.53]}}, {"charge": "−4", "unpaired_electrons": 0, "carriers": "on or beside the defect", "lowest_of_the_charges_tried_at_fermi_levels": "above 3.95 eV", "formation_energy_in_r2scan_ev": 19.3, "correction_included_in_hse06_ev": 0.98, "bonds_of_the_added_Pt": "O at 2.00, O at 2.07, Zr at 2.87 Å", "unpaired_electrons_tried_in_either_method": [0, 2], "starts": {"HSE06": 2, "r²SCAN": 13}, "largest_force_ev_per_angstrom": 0.022, "relaxed_positions_of_atoms_that_moved_over_0.15_angstrom": {"O6": [5.55, 2.99, 4.7], "O7": [5.32, 0.63, 3.05], "O8": [6.15, 8.87, 4.31], "O10": [4.17, 2.98, 9.88], "O11": [0.57, 1.06, 2.35], "O13": [2.7, 1.47, 0.5], "O15": [4.73, 7.09, 9.63], "O19": [7.61, 0.01, 6.17], "O20": [2.51, 5.27, 1.62], "O26": [4.2, 7.24, 1.27], "O29": [5.03, 0.66, 5.97], "O40": [8.68, 8.12, 6.7], "O46": [0.61, 6.83, 6.55], "O47": [3.61, 7.47, 5.93], "O48": [4.35, 9.51, 10.5], "O52": [2.67, 10.12, 2.74], "O55": [4.65, 5.75, 3.46], "O57": [5.92, 7.4, 7.02], "O60": [2.59, 7.63, 8.25], "O67": [2.1, 6.03, 10.28], "Zr74": [2.99, 7.88, -0.25], "Zr80": [3.48, 0.93, 2.45], "Zr83": [11.19, 0.72, 8.15], "Zr90": [4.17, 6.35, 7.7], "Zr94": [7.19, 8.89, 2.46], "Zr95": [1.01, 0.49, 4.39], "Zr100": [3.07, 0.81, 6.73], "Zr103": [1.88, 8.49, 6.48], "Zr105": [5.6, 6.99, 5.03], "Zr106": [2.85, 6.83, 2.98], "Pt108": [4.39, 9.21, 3.44]}}]}